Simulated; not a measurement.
{"formula": "UAs2", "space_group": "Pnma", "property": "magnetic ground state among collinear orders", "method": {"name": "r²SCAN", "program": "dft", "known_error": "On compounds of Ce, Yb and the actinides in our tests, it told rightly whether a magnet has a net moment or is an antiferromagnet in 29 of 41, and gave moments to 30 of 43 that have no magnetic order. Its competing phases and elements may have used any of our builds. Put on one zero, their energies agreed within 0.13 meV per atom in nine of ten, but about one magnetic run in fifty ended in another state."}, "notes": ["The moments are spins alone, and a site's is that within a sphere whose radius is about 0.4 of its atom's shortest bond.", "A label such as As1 counts that element's sites, in the structure's order.", "The values with spin–orbit coupling rest on a further run, with no atom moved and the spins started along c. All the others leave it out. A small change in an actinide's spin doesn't show that the coupling matters little.", "The polarisation is averaged over about 0.1 eV.", "A real form can lie above another if it is made at high pressure or temperature. DFT can also misrank two forms, as r²SCAN puts rutile above anatase, and hcp Co above bcc.", "A partly filled 5f shell has several states in r²SCAN, and a calculation can end in one that is up to 0.1 eV per atom above the lowest, with another gap and another ranking of the magnetic orders. In our tests, r²SCAN's volumes for metals with moments on uranium ran from 4% too small to 7% too large.", "The moments on uranium are the spins alone, without the orbital moment, which opposes the spin and is usually as large or larger. The real moments on uranium, and their order, may be quite different, and in many such metals they vanish.", "r²SCAN can give a metal moments that are too large, or that the real one lacks, and can choose the wrong order."], "caution": "Some of these results are doubtful; see the notes after them.", "structure": {"cell": {"a": 7.136, "b": 3.899, "c": 9.559}, "sites": [["U", "4c", 0.1956, 0.25, 0.1443], ["As", "4c", 0.1085, 0.25, 0.8314], ["As", "4c", 0.1028, 0.25, 0.4522]], "relaxed_in": "r²SCAN", "starting_structure": "a calculated one from the Materials Project"}, "values": {"magnetic_order": "ferromagnetic", "kind_of_order_is_decided_in_this_method": true, "net_moment_μB_per_formula_unit": 2.04, "magnetisation_T": 0.36, "site_moments_μB": {"U": 2.04, "As1": -0.15, "As2": -0.06}, "spin_polarisation_at_fermi_level_percent": 68, "with_spin_orbit": {"sizes_of_spin_moments_μB": {"U": 1.87}, "net_spin_moment_μB_per_formula_unit": 1.92}, "without_it_on_the_same_k_points": {"sizes_of_spin_moments_μB": {"U": 2.05}, "net_spin_moment_μB_per_formula_unit": 2.06}, "list_of_orders": [{"order": "parallel spins", "energy_meV_per_magnetic_atom": 0}, {"order": "spins opposed in none of the U–U pairs at 3.90 Å, half at 4.10 Å and none at 4.38 Å", "energy_meV_per_magnetic_atom": 24}, {"order": "spins opposed in none of the U–U pairs at 3.90 Å, all at 4.10 Å and none at 4.38 Å", "energy_meV_per_magnetic_atom": 25}, {"order": "spins opposed in none of the U–U pairs at 3.90 Å, 1/4 at 4.10 Å and 1/4 at 4.38 Å", "energy_meV_per_magnetic_atom": 28}, {"order": "spins opposed in all of the U–U pairs at 3.90 Å, none at 4.10 Å and half at 4.38 Å", "energy_meV_per_magnetic_atom": 55}]}, "measured": ["Measured on UAs2 (tetragonal, P4/nmm): ordered moment 1.6 μB (for U, neutron diffraction).", "Measured on UAs2 (P4/nmm): ordered moment 1.61 μB (for U)."], "ground_state": {"method": "r²SCAN", "program": "dft", "energy_above_hull_meV_per_atom": 40}, "notes_on_the_results": {"notes": ["By their coarse meshes of k-points, the list's energies can be several meV off.", "The crystal lies 40 meV per atom above another structure of this formula, a measured one (COD 1541347) in space group P4/nmm.", "This is the lowest state found from 11 collinear starts. The list's distances and energies, per U, are from rougher runs with fewer k-points, on the structure relaxed from parallel spins. With the two compared states relaxed and with the full k-points, the best other state (spins opposed in none of the pairs at 3.90 Å, all at 4.10 Å and all at 4.38 Å) lies 6.4 meV per U higher. The list leaves out further states, from +42 up.", "The best other state, which lay at +42 meV per U in the rougher runs, has relaxed into a structure that differs from the ground state's by a strain of up to 0.5% and shifts of up to 0.12 Å. A start with parallel spins that is relaxed from there reaches no clearly lower form.", "It isn't a half-metal: the minority spin has a gap of 0.20 eV, but the Fermi level lies 0.15 eV below it. DFT can miss strong correlation in the 5f bands of uranium, so the real states at the Fermi level may be quite different."]}}